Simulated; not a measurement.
{"formula": "SnNbCl6", "space_group": "C2/m", "property": "refractive index and optical absorption", "method": {"name": "r²SCAN+rVV10 by independent particles, moved to HSE06's gap, without excitons, local fields, phonons or spin–orbit coupling", "program": "dft", "known_error": "We have no test on magnets, and in our tests on 54 other crystals with direct gaps over 1.2 eV, it missed the refractive index measured below the gap by 3% on average."}, "notes": ["Spin–orbit coupling, which is left out, may change the gap and this spectrum.", "The onsets share the error of HSE06's gap. In our one test on a magnet of a 4d or 5d metal HSE06's gap was about 2 eV wider than the measured one, and in 44 magnetic insulators of 3d metals it missed by 0.7 eV on average.", "Coordinates of k are in the reciprocal axes of the conventional cell.", "The remaining notes are on the crystal's structure and ground state.", "Without a U, the gap in r²SCAN+rVV10 of a compound with moments on an open d shell can be several times too narrow.", "r²SCAN+rVV10 can choose the wrong magnetic order, or give one to a crystal that really has none."], "caution": "Some of these results are doubtful; see the notes after them.", "structure": {"cell": {"a": 6.587, "b": 10.553, "c": 6.453, "beta": 105.63}, "sites": [["Sn", "2a", 0, 0, 0], ["Nb", "2d", 0, 0.5, 0.5], ["Cl", "4i", 0.2461, 0, 0.7087], ["Cl", "8j", 0.2027, 0.3386, 0.7354]], "relaxed_in": "r²SCAN+rVV10", "starting_structure": "a calculated one from the Alexandria database"}, "values": {"refractive_index_at_long_wavelengths": 2.39, "electronic_permittivity": 5.71, "refractive_index_at_589_nm": 1.96, "refractive_index_at_589_nm_by_polarisation": {"at 46° from a": 1.72, "nearly perpendicular to the ac plane": 1.99, "at 31° from c": 2.16}, "birefringence_at_long_wavelengths": 0.789, "birefringence_at_589_nm": 0.432, "abbe_number": null, "onset_of_direct_absorption_at_1_per_μm_eV": 1.26, "onset_above_band_gap_eV": 0.2, "onset_of_direct_absorption_at_10_per_μm_eV": 1.31, "direct_absorption_at_589_nm_per_μm": 0, "efficiency_of_an_ideal_solar_cell_0.5_μm_thick_by_direct_absorption_percent": 18.8}, "ground_state": {"method": "r²SCAN+rVV10", "program": "dft", "energy_above_hull_meV_per_atom": 78, "magnetic_order": "ferromagnetic", "kind_of_order_is_decided_in_this_method": false}, "notes_on_the_results": {"notes": ["Every transition is moved up by 1.02 eV, which makes the least direct gap 1.26 eV, as in HSE06. The band gap in HSE06 is 1.05 eV, and without phonons nothing is absorbed between the two.", "The transition across r²SCAN+rVV10's least direct gap, at a point near k = (0.5, 0.53, −0.2), is weak: its Kane energy 2|p|²/m is 0.09 eV, as a mean over polarisations. No transition at that point up to 3.0 eV higher has a mean Kane energy of 1 eV. But absorption is strong just above that gap, so the transition across the least direct gap doesn't describe the edge.", "The polarisations' onsets lie close together: their spread, from where one reaches 1 per μm to where all do, is 0.08 eV.", "Up to 8 eV, the mean ε₂, smoothed by 0.1 eV, has 5 peaks, of which the lowest in energy and the most prominent are 5.7 at 1.5 eV, 2.2 at 3.3 eV, 5.9 at 4.9 eV and 4.1 at 6.4 eV.", "The mean index rises by 0.8815 from 656 to 486 nm, for an Abbe number of 1.1, which doesn't count, since the crystal absorbs at or near those wavelengths.", "Sunlight (AM1.5G) offers 45.4 mA/cm² above the band gap of 1.05 eV, of which a film 500 nm thick on a mirror, with no reflection at its front, absorbs 27.2 by direct transitions. With only the radiative loss of a perfect absorber with that gap, a film's efficiency would be 18.8%. That is as uncertain as the absorption near the edge.", "The shift exceeds the gap that it corrects, so the strength of the absorption near the edge is uncertain. Where that absorption is strong, the index is uncertain too, even at long wavelengths. In a magnet one shift for all transitions is crude, and those within an ion's own shell, which colour many such crystals, are missing. Its magnetic order, with its orbitals, has less symmetry than the given structure, and so adds to any difference between polarisations. Domains, or warmth, would average that part out. Local fields would lower the index and the absorption most for light polarised perpendicular to its layers. In our tests on four layered semiconductors, that index less the one within the layers was 0.2 to 0.6 too high, so a large birefringence may be half the real one, and a small one many times too small or of the wrong sign.", "The remaining notes are on the crystal's structure and ground state.", "The magnetic order is undecided, since an order that lay near or below parallel spins in rougher runs has no final run on this structure.", "A distortion to a lower symmetry strains the crystal by up to 0.9% and shifts atoms by up to 0.01 Å, which is averaged out in the structure that is given."]}, "run_times": {"this_property": ["HSE06 single point with band energies (8 atoms, 48 k-points, bands at 6 k-points, spin-polarised): 99 s on 16 vCPUs (Intel Xeon).", "r²SCAN+rVV10 single point with independent-particle optics (8 atoms, 448 k-points, 224-point k-mesh for the optics, 80 bands, k·p interpolation between the k-points, spin-polarised): 67 s on 16 vCPUs (Intel Xeon).", "r²SCAN+rVV10 single point with independent-particle optics (8 atoms, 448 k-points, 1 k-point for the optics, 16 empty bands, spin-polarised): 3.4 min on 16 vCPUs (Intel Xeon).", "Together these used 98 vCPU-minutes."]}}